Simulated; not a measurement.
{"formula": "Ti6FeSi2", "space_group": "P-62m", "property": "magnetic ordering temperature, exchange couplings and magnons", "method": {"name": "r²SCAN linear response, with a classical Monte Carlo", "program": "The DFT code and UppASD 6.0.2"}, "notes": ["The spins are turned slightly, with all the electrons free to relax, and the energy is mapped on E = −Σ J e·e over pairs of unit vectors, so a positive J favours parallel spins.", "The response is on a k-mesh of 384 points, with 192 empty bands and a smearing of 0.1 eV.", "The model leaves out anisotropy, which can hold a collinear order against a small gain.", "The Curie–Weiss temperature is much rougher than an ordering temperature, and can have the wrong sign where couplings compete.", "A coupling's neighbours are the number of such pairs that an atom of its first site has, on average.", "An element's sites are numbered as they come in the structure.", "The remaining notes are on the crystal's structure and ground state.", "r²SCAN puts the magnetic metals Cr, Fe and Co too low in energy beside many of their compounds, so one that has been made can seem unstable, most of all where that element is among its competing phases."], "caution": "Some of these results are doubtful; see the notes after them.", "values": {"neel_temperature_K": null, "mean_field_temperature_K": null, "curie_weiss_temperature_K": -101, "model_keeps_the_order": false, "magnon_bandwidth_meV": null, "mean_spins_with_what_they_induce_μB": {"Ti1": 0.51}, "chief_couplings": [{"pair": "Ti1–Ti1", "distance_Å": 3.07, "neighbours": 1.33, "spins": "opposed", "J_meV": -13.2}, {"pair": "Ti1–Ti1", "distance_Å": 3.07, "neighbours": 0.667, "spins": "opposed", "J_meV": -6.0}, {"pair": "Ti1–Ti1", "distance_Å": 3.78, "neighbours": 1.33, "spins": "opposed", "J_meV": -4.3}, {"pair": "Ti1–Ti1", "distance_Å": 3.78, "neighbours": 2.67, "spins": "half opposed", "J_meV": -2.6}, {"pair": "Ti1–Ti1", "distance_Å": 4.87, "neighbours": 2.67, "spins": "parallel", "J_meV": 1.3}, {"pair": "Ti1–Ti1", "distance_Å": 4.87, "neighbours": 5.33, "spins": "half opposed", "J_meV": 0.7}, {"pair": "Ti1–Ti1", "distance_Å": 5.0, "neighbours": 0.667, "spins": "parallel", "J_meV": -1.0}, {"pair": "Ti1–Ti1", "distance_Å": 5.0, "neighbours": 1.33, "spins": "opposed", "J_meV": -0.5}, {"pair": "Ti1–Ti1", "distance_Å": 5.87, "neighbours": 4, "spins": "33% opposed", "J_meV": 0.9}, {"pair": "Ti1–Ti1", "distance_Å": 7.92, "neighbours": 4, "spins": "67% opposed", "J_meV": -0.5}]}, "structure": {"cell": {"a": 7.161, "c": 3.072}, "sites": [["Ti", "3f", 0.4031, 0, 0], ["Ti", "3g", 0.7457, 0, 0.5], ["Fe", "1a", 0, 0, 0], ["Si", "2d", "1/3", "2/3", 0.5]], "relaxed_in": "r²SCAN", "starting_structure": "a guess, made by putting other elements into a known structure and scaling its cell"}, "ground_state": {"method": "r²SCAN", "program": "dft", "energy_above_hull_meV_per_atom": 51, "magnetic_order": "antiferromagnetic"}, "notes_on_the_results": {"notes": ["With all its spins parallel, the crystal lies 4.2 meV per spin above this order in r²SCAN, which is far less than in the model. So its spins don't follow the model, and none of these values can be relied on.", "In this calculation it is a metal.", "All of one atom's couplings add up to: Ti1 +34.7 meV. In such a sum each counts as positive where it favours this order. The model fades them out between 7 and 14 Å, and each sum is of the faded ones, though the chief couplings are given whole. Pairs that the crystal's symmetry relates have different couplings in this order, which no Heisenberg model on a rigid lattice would give. The couplings are therefore averaged, and then add up to: Ti1 +31.8 meV. In the model, parallel spins lie 29 meV per spin above this order, with the structure held.", "Cooled in UppASD, the model ends in a spiral or canted state, 1.7 meV per spin below this order. That gain is 9.6% of the cooled state's energy. In that state the Ti1–Ti1 pairs at 3.78 Å that are parallel in this order have a mean cosine of −0.50, and the Ti1–Ti1 pairs at 3.78 Å that are opposed in this order have a mean cosine of −0.50. That is for the averaged couplings. With those that were calculated, a small turn lowers this order's energy.", "In a classical Monte Carlo (UppASD) the cooled state orders at 73 K, against 136 K in mean field. Since that state isn't the collinear order that was calculated, neither of its temperatures is given as a value. Couplings from small turns may not hold so far from the calculated order, so they suggest only that turning some spins would lower it. Moments this small change their size as they turn, which the model leaves out, so the temperatures may be wrong by a factor of two or more.", "The remaining notes are on the crystal's structure and ground state.", "DFT often gives a metal weak moments that the real one lacks, so this one's may not be real."]}, "run_times": {"this_property": ["r²SCAN single point (18 atoms, 72 k-points, spin-polarised, light settings): 35 s on 4 vCPUs (AMD EPYC).", "r²SCAN single point with exchange couplings (18 atoms, 384 k-points, spin-polarised): 1.8 h on 16 vCPUs (AMD EPYC).", "UppASD, classical Heisenberg Monte Carlo temperature scan with the model's ground state (6 spins and 732 couplings per cell, supercells of some thousands of spins): 67 s on 16 vCPUs (AMD EPYC).", "Together these used 30 vCPU-hours."]}}